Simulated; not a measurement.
{"step": "CHC* → C2* + H*", "face": "ScSi(010)", "about": "Part of a network of reactions for the thermal atomic layer deposition of ScSi on itself. The slab was cut from the crystal at rev-vdW-DF2's lattice (a = 3.975, b = 9.870, c = 3.658 Å), and is 7.6 Å thick, with its lowest 50% of atoms held and Sc and Si outermost. In rev-vdW-DF2 it had the lowest surface energy of 26 endings of 9 low-index faces that aren't polar, each in its smallest cell, at chemical potentials midway between those of the film's equilibria with its two neighbouring solids. In rev-vdW-DF2's tests of this slab with Cl, CO and an adatom, a finer k-mesh than the energies' moved an energy of adsorption by up to 0.01 eV (0.6%), a wider cell (where the site was the same) by 0.007 eV (0.3%), and more held layers by 0.02 eV (1.1%), where the percentages are of those energies' mean size. Its low work function can bring the program's warning of density in the vacuum, but 7.5 Å more vacuum moved the energies of HN(CH₃)₂, CH₃ and Br by at most 0.001 eV (0.1% of their binding).", "method": "Plane-wave PAW DFT in our DFT code. rev-vdW-DF2 made the structures and vibrations, from starts that learned potentials proposed, and r²SCAN+rVV10, optB88-vdW and RPBE are single points on those structures. optB88-vdW is close kin to rev-vdW-DF2, so their agreement shows little, and RPBE has no dispersion, so it binds large fragments too weakly. A star marks what is adsorbed. Each fragment is alone in its cell on a clean face, where a film that grows is crowded and rough. Energies are electronic, with no zero-point energy unless they say so. The slab is Sc32Si32, with its lowest 32 atoms held, in a cell of 1.16 nm² by 22.5 Å, with a dipole correction. Its k-mesh is 2×2 shifted for structures and 3×3 for energies, which are extrapolated from a Gaussian smearing of 0.2 eV. Each energy had a search for lower electronic states. rev-vdW-DF2's also tested for a magnet, and the other methods have spin only where it found one. Wavenumbers are with the slab held still, so by the reduced mass the stretch of a bond to one of its atoms is too low, by up to about half where that atom is much the lighter. Reactants and products are each at their lowest found, and apart, from runs that aren't among those timed here. Atoms count as bonded within 1.22 times the sum of their covalent radii plus 0.1 Å, and hollows of different stacking aren't told apart.", "search": "The learned potential PET-MAD began 18 scans and 40 guesses with the bonds half made, and refined the lowest, which it also tried at 24 other places. Another learned potential climbed from 32 copies of the lowest tops. DFT tried 3 of the lowest paths, and a lower one may exist. Moves between sites and conformers are taken to be faster than the step. One calculator jumped between all these structures, which is the likely cause of any warning on its trajectory's energy.", "known_errors": ["Against 15 barriers of small molecules on Ru, Rh, Ir and NiAl, derived from measurements (three are those of functionals that match molecular beams, one of them RPBE), the mean absolute error was 0.41 eV (46% of the mean size) in rev-vdW-DF2, 0.50 (55%) in r²SCAN+rVV10, 0.35 (39%) in optB88-vdW and 0.16 (18%) in RPBE. On average rev-vdW-DF2 put the 7 from the gas 0.56 eV (77%) too low, the 5 splittings on the surface 0.29 eV (31%) too low and the 3 recombinations 0.28 eV (22%) too high. In rev-vdW-DF2, 29 differences between them of over 0.2 eV (0.87 on average) were 58% off, and 86% had the right sign. So rev-vdW-DF2 missed our pass mark (0.2 eV and 25%, with differences under 50% off and 85% right in sign). RPBE met it. Trends between faces are barely tested. No measured case had a halogen, a precursor or a large ligand, or was on Mo or a silicide.", "A random 162 steps were searched again on PET-MAD alone, about three times as hard and from another seed. In rev-vdW-DF2 its top was over 0.1 eV lower (about 14% of a typical barrier) in 24, and that much higher in 11. Only 10 of the lower ones were converged saddles that lead to the products, and those were at most 0.5 eV lower.", "As a test of the program alone, VASP made r²SCAN+rVV10 single points on the same structures for 1099 steps of smaller fragments without spin. Its barriers differed from our DFT code's by a mean 0.004 eV (0.6% of their mean size), and by at most 0.03."], "outcome": "The top is a saddle that was converged on DFT's forces, with a negative curvature along its mode. DFT relaxations from its two sides gave the structures before and after it. Those could stop at 0.05 eV/Å, so either may be a shelf and no true minimum.", "top_above_the_reactants_eV": {"rev-vdW-DF2": 0.83, "r²SCAN+rVV10": 0.86, "optB88-vdW": 0.89, "RPBE": 0.98, "range": "0.15 eV, 17% of their mean size (0.06 eV without RPBE)"}, "reaction_energy_eV": {"rev-vdW-DF2": -0.18, "r²SCAN+rVV10": -0.22, "optB88-vdW": -0.19, "RPBE": -0.1, "range": "0.12 eV, 70% of their mean size (0.04 eV without RPBE)", "signs": "agree"}, "rates": {"about": "By transition-state theory, at kT/h over the highest in free energy of the top and the two sides, with no tunnelling, diffusion or count of equivalent paths. Where two fragments meet, a constant is per site, and is to be multiplied by both coverages. The adsorbate's atoms vibrate harmonically on a rigid slab, with imaginary modes and those under 50 cm⁻¹ raised to that, which understates the entropy of what is loosely bound.", "°C": [200, 300, 400], "forward": {"rev-vdW-DF2_zero_point_change_to_the_top_eV": -0.13, "rev-vdW-DF2_prefactor_over_the_top_at_300_°C_per_s": "4.6e+12", "log10_rate_constant_per_s": {"rev-vdW-DF2": [5.2, 6.5, 7.5], "r²SCAN+rVV10": [4.8, 6.2, 7.2], "optB88-vdW": [4.5, 6.0, 7.0], "RPBE": [3.6, 5.2, 6.3], "range": [1.6, 1.3, 1.2], "range_without_RPBE": [0.7, 0.5, 0.5]}}, "backward": {"rev-vdW-DF2_zero_point_change_to_the_top_eV": -0.03, "rev-vdW-DF2_prefactor_over_the_top_at_300_°C_per_s": "7.9e+12", "log10_rate_constant_per_s": {"rev-vdW-DF2": [2.5, 4.3, 5.6], "r²SCAN+rVV10": [1.6, 3.6, 5.0], "optB88-vdW": [1.7, 3.7, 5.1], "RPBE": [1.7, 3.7, 5.1], "range": [0.9, 0.7, 0.6], "range_without_RPBE": [0.9, 0.7, 0.6]}}}, "in_rev-vdW-DF2": {"apart": {"CHC*": "C to 3 Sc and 1 Si; C to 2 Sc", "C2*": "C to 2 Sc and 1 Si (×2)", "H*": "H to 2 Sc"}, "along_the_path": {"before": {"eV_against_the_top_on_the_structures_mesh": -0.84, "parting_C2–H3_Å": 1.1, "bonded": "C to 3 Sc and 1 Si; C to 2 Sc"}, "top": {"eV_against_the_top_on_the_structures_mesh": 0.0, "parting_C2–H3_Å": 1.62, "bonded": "C to 2 Sc and 1 Si (×2); H to 2 Sc"}, "after": {"eV_against_the_top_on_the_structures_mesh": -0.26, "parting_C2–H3_Å": 2.41, "bonded": "C to 2 Sc and 1 Si (×2); H to 2 Sc and 1 Si"}}, "at_the_top": {"bonds_to_the_slab_Å": {"C1–Si(s)": [2.01], "C1–Sc(s)": [2.18, 2.53], "C2–Si(s)": [2.02], "C2–Sc(s)": [2.18, 2.69], "H3–Sc(s)": [2.05, 2.12]}, "own_bonds_Å": {"C1–C2": 1.35}, "bader_charge_e": -2.29, "bader_charges_e": {"C1": -1.06, "C2": -0.93, "H3": -0.3}, "work_function_eV": {"clean": 2.93, "with_it": 3.24}, "d_band_centre_of_the_bonded_atoms_when_clean_eV": 1.38, "largest_move_of_a_slab_atom_Å": 0.4, "wavenumbers_cm-1": "860i 169 363 399 437 485 740 1126 1353", "structure_Å": "C1 0.00 0.00 1.07; C2 0.18 -1.34 1.09; H3 -1.15 -2.26 1.01; Si(s) 0.24 -0.66 -0.81; Sc(s) -0.03 1.94 0.08; Sc(s) -2.26 -0.68 0.15; Sc(s) 0.38 -3.26 0.08"}}, "run_times": ["a search for a fragment's poses with the learned potential PET-MAD (67 atoms): 93 s on 16 vCPUs (AMD EPYC).", "a search for a step's saddles with the learned potential PET-MAD (67 atoms): 335 s on 16 vCPUs (AMD EPYC).", "rev-vdW-DF2 search for a saddle and its ends in our DFT code, with the learned potential PET-MAD choosing the steps, 2 runs (67 atoms): 501 to 705 s each on 16 vCPUs (Intel Xeon).", "rev-vdW-DF2 relaxation of a slab in our DFT code (64 atoms): 66 s on 16 vCPUs (Intel Xeon).", "rev-vdW-DF2 single point on a slab in our DFT code, with a search for lower electronic states, 3 runs (64 to 67 atoms): 38 to 564 s each on 16 vCPUs (AMD EPYC, Intel Xeon).", "r²SCAN+rVV10 single point on a slab in our DFT code, with a search for lower electronic states, 2 runs (64 to 67 atoms): 95 to 267 s each on 16 vCPUs (AMD EPYC, Intel Xeon).", "optB88-vdW single point on a slab in our DFT code, with a search for lower electronic states, 2 runs (64 to 67 atoms): 47 to 90 s each on 16 vCPUs (AMD EPYC, Intel Xeon).", "RPBE single point on a slab in our DFT code, with a search for lower electronic states, 2 runs (64 to 67 atoms): 34 to 60 s each on 16 vCPUs (Intel Xeon).", "searches for saddles and their ends with a learned potential, and not DFT (67 atoms): 18 s on one shared H100.", "rev-vdW-DF2 force constants of an adsorbate by finite differences in our DFT code (67 atoms): 350 s on 16 vCPUs (Intel Xeon)."]}